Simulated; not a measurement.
{"formula": "K4U3TiN8", "space_group": "C2", "property": "orbital make-up of the electronic states", "method": {"name": "r²SCAN, with Löwdin's projections of the states", "program": "our DFT code", "known_error": "In our tests on 61 crystals, our DFT code and VASP agreed within 0.05 eV on a centre and 1 point on a share nine times in ten, but another choice of orbitals often changes a share by 10 to 60% of itself, and typically moves a centre by 0.1 eV, or by 0.3 for an early metal's d and 0.7 for a metal's p."}, "notes": ["Our DFT code projects the states on free atoms' orbitals, made orthogonal by Löwdin's method, and our own script averages over energy, so counts and shares are approximate.", "A shell's centre is the mean energy of the middle 80% of its filled states, over all its element's atoms, and its marks are the means around their 10% and 90% points. Its count includes its share of the bonds, so a formally empty shell has one too.", "What a shell has below the lowest energy that is counted, as in the 2s bands of N, O and F, is left out, so its count can be short.", "Energies are from the valence-band top, and states are counted down to −12 eV, or −17 for K 3p. A shell may have gaps between its marks, so its centre is a mean and needn't be a level. Weight in a distant band can pull a mark far out, and the centre too.", "In reality the 5f states of U are much changed by spin–orbit coupling and by correlation, which are left out, so their figures are only a rough guide.", "The shares of the highest filled and the lowest empty state are means over any states that are degenerate with them. Those within 0.3 eV can differ, since a flatter band nearby can outweigh that state.", "The rest of the states lies in shells that aren't named, such as most elements' outer s, or in no orbital, as between the atoms. Most metals' empty p shells aren't projected on, so their neighbours' counts and shares take in part of that weight.", "The d shell of U is wide enough to take in part of the neighbours' states, so its weight in the filled states can be too high.", "The remaining notes are on the crystal's structure and ground state.", "A partly filled 5f shell has several states in r²SCAN, and a calculation can end in one that is up to 0.1 eV per atom above the lowest, with another gap and another ranking of the magnetic orders. An order of the 5f electrons can distort a crystal far more here than it really does: in our tests it strained a cubic one by 3.5%. In our tests against measurement, r²SCAN bound U₂N₃ too strongly, by 0.12 to 0.15 eV per atom, though it had UN's formation energy right.", "The ground state's moments on uranium are the spins alone, without the orbital moments that spin–orbit coupling brings. The real moments on uranium, and their order, may be quite different, or they may vanish.", "r²SCAN puts the filled 5f levels of uranium too high and the empty ones too low, so the real gap may be much wider than r²SCAN's.", "The ground state's two gaps alone don't show whether spin–orbit coupling has inverted the bands.", "With spin–orbit coupling a gap in r²SCAN is usually too narrow, unless the bands are inverted, so it needn't be nearer the real one than the gap without.", "r²SCAN can choose the wrong magnetic order, or give one to a crystal that really has none."], "caution": "The crystal's structure or ground state is in some doubt; see the notes after the results.", "structure": {"cell": {"a": 11.877, "b": 6.961, "c": 7.504, "beta": 122.31}, "sites": [["K", "2a", 0, 0, 0], ["K", "2a", 0, 0.4891, 0], ["K", "4c", 0.2443, 0.7641, 0.994], ["U", "2b", 0, 0.5123, 0.5], ["U", "4c", 0.2465, 0.7566, 0.4947], ["Ti", "2b", 0, 0.0478, 0.5], ["N", "4c", 0.0213, 0.251, 0.3399], ["N", "4c", 0.0302, 0.7274, 0.3246], ["N", "4c", 0.2096, 0.0103, 0.652], ["N", "4c", 0.2187, 0.5111, 0.6648]], "relaxed_in": "r²SCAN", "starting_structure": "a calculated one from the Alexandria database"}, "values": {"filled_shells": {"K 3p": {"electrons_per_atom": 6.0, "centre_eV": -15.02, "lower_mark_eV": -15.5, "upper_mark_eV": -14.6}, "U 6d": {"electrons_per_atom": 1.8, "centre_eV": -3.62, "lower_mark_eV": -4.7, "upper_mark_eV": -2.1}, "U 5f": {"electrons_per_atom": 2.6, "centre_eV": -1.82, "lower_mark_eV": -3.5, "upper_mark_eV": 0.0}, "Ti 3d": {"electrons_per_atom": 2.2, "centre_eV": -3.16, "lower_mark_eV": -4.3, "upper_mark_eV": -1.8}, "N 2p": {"electrons_per_atom": 3.9, "centre_eV": -2.89, "lower_mark_eV": -4.3, "upper_mark_eV": -1.5}}, "shares_within_0.3_eV_of_the_valence_band_top_percent": {"U 5f": 94, "N 2p": 3, "Ti 3d": 1, "the rest": 2}, "shares_within_0.3_eV_of_the_conduction_band_bottom_percent": {"U 5f": 86, "Ti 3d": 6, "N 2p": 3, "U 6d": 2, "the rest": 3}, "shares_of_the_highest_filled_state_percent": {"U 5f": 94, "N 2p": 3, "Ti 3d": 1, "the rest": 2}, "shares_of_the_lowest_empty_state_percent": {"U 5f": 89, "Ti 3d": 4, "N 2p": 3, "U 6d": 1, "the rest": 3}}, "ground_state": {"method": "r²SCAN", "program": "our DFT code", "energy_above_hull_meV_per_atom": 35, "magnetic_order": "antiferromagnetic", "kind_of_order_is_decided_in_this_method": false}, "notes_on_the_results": {"notes": ["The highest energy at which K 3p holds most of the states is −14.63 eV, with no empty range between that and the next filled states.", "The remaining notes are on the crystal's structure and ground state.", "The crystal's relaxation began in space group R-3m with 16 atoms in the primitive cell, and didn't keep that symmetry.", "Against the structure on which the magnetic orders were first compared, the lowest one's relaxation strains the crystal by up to 1.8% and shifts atoms by up to 0.29 Å."]}, "run_times": {"this_property": ["Our DFT code, r²SCAN single point with density of states (32 atoms, 75 k-points, 405-point k-mesh for the density of states, spin-polarised): 3.6 min on 16 vCPUs (AMD EPYC)."]}}